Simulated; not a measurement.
{"formula": "Y5Sc3Sb8", "space_group": "R-3m", "property": "relaxed structure and formation energy", "method": {"name": "r²SCAN+rVV10", "program": "dft"}, "notes": ["A learned potential took the relaxation's first steps, and DFT finished it. No distortion of lower symmetry was looked for, except any that an order of spins or orbitals brings, so the crystal may be unstable against one.", "The values with spin–orbit coupling rest on a further run, with no atom moved. All the others leave it out.", "The hull is built from a list of measured and predicted phases of these elements, in the same method. Most of those were relaxed by a learned potential and then loosely by DFT, which in a few left the potential's cell as it was.", "In our tests the cohesive energies of 22 transition metals missed by 0.4 eV per atom on average, and a compound carries its elements' errors in proportion.", "The states at the Fermi level are averaged over about 0.1 eV.", "A label such as Y1 counts that element's sites, in the structure's order.", "The formation energy is relative to hcp Y (ferromagnetic in r²SCAN+rVV10, unlike the real metal; the moments lower that metal by about 40 meV per Y atom), hcp Sc (ferromagnetic in r²SCAN+rVV10, unlike the real metal; the moments lower that metal by about 40 meV per Sc atom) and rhombohedral Sb.", "Our list of phases has no other structure of this formula, so none was compared."], "structure": {"cell": {"a": 8.583, "c": 21}, "sites": [["Y", "3a", 0, 0, 0], ["Y", "3b", 0, 0, 0.5], ["Y", "9d", 0.5, 0, 0.5], ["Sc", "9e", 0.5, 0, 0], ["Sb", "6c", 0, 0, 0.2549], ["Sb", "18h", 0.1633, 0.8367, 0.5867]], "relaxed_in": "r²SCAN+rVV10", "before_relaxation": {"source": "a calculated one from the Alexandria database", "space_group": "R-3m", "cell": {"a": 8.621, "c": 21.096}, "sites": [["Y", "3a", 0, 0, 0], ["Y", "3b", 0, 0, 0.5], ["Y", "9d", 0.5, 0, 0.5], ["Sc", "9e", 0.5, 0, 0], ["Sb", "6c", 0, 0, 0.2551], ["Sb", "18h", 0.1633, 0.8367, 0.5867]]}}, "values": {"formation_energy_eV_per_atom": -1.287, "energy_above_hull_meV_per_atom": 14, "cohesive_energy_eV_per_atom": 4.83, "band_gap_eV": 0.0, "states_at_fermi_level_per_eV_per_atom": 0.12, "unenhanced_sommerfeld_coefficient_mJ_per_K2_per_mol_of_atoms": 0.28, "density_g_per_cm3": 5.78, "volume_Å3_per_atom": 27.92, "magnetic_order": "none", "formation_energy_with_spin_orbit_eV_per_atom": -1.289, "band_gap_with_spin_orbit_eV": 0.0, "states_at_fermi_level_with_spin_orbit_per_eV_per_atom": 0.13, "dimensions_of_bonding": 3, "is_polar": false, "nearest_neighbours_Å": {"Sc–Sb": 2.97, "Y–Sb": 3.03}, "neighbours": {"Y1": "6 Sb at 3.03 Å [octahedron]", "Y2": "6 Sb at 3.03 Å [octahedron]", "Y3": "6 Sb at 3.09 Å [octahedron]", "Sc": "6 Sb (4 at 2.97 and 2 at 2.98 Å) [octahedron]", "Sb1": "3 Sc at 2.98 Å and 3 Y at 3.09 Å", "Sb2": "2 Sc at 2.97 Å and 4 Y (2 at 3.03 and 2 at 3.09 Å)"}, "lowest_mixture_of_other_formulas": [{"formula": "YSb", "space_group": "Fm-3m", "share_of_atoms": 0.625, "formation_energy_eV_per_atom": -1.405, "structure_is_from": "the Materials Project"}, {"formula": "ScSb", "space_group": "Fm-3m", "share_of_atoms": 0.375, "formation_energy_eV_per_atom": -1.13, "structure_is_from": "the Materials Project"}], "energy_above_that_mixture_meV_per_atom": 14}, "notes_on_the_results": {"notes": ["No lower state came from starting with parallel spins.", "It has no gap, as the valence and conduction bands overlap, by at least 0.39 eV.", "With spin–orbit coupling it has no gap, as the valence and conduction bands overlap by at least 0.18 eV. Without it there is none, as they overlap by at least 0.39 eV. The two overlaps come from different k-points, so a change in them needn't all be the coupling's."], "on_the_method": {"known_error": "On compounds with a large volume per atom in our tests, it missed measured formation enthalpies by 0.06 eV per atom and volumes by 1.7% on average. Its competing phases and elements may have used any of our builds. Put on one zero, their energies agreed within 0.13 meV per atom in nine of ten, but about one magnetic run in fifty ended in another state."}}, "run_times": {"relaxation_and_ground_state": ["The learned potential PET-MAD, first guess at the structure, which DFT may not use (16 atoms): 14 s on 4 vCPUs (AMD EPYC).", "r²SCAN+rVV10 single point, 2 runs (16 atoms): 20 s (4×4×4 k-mesh, light settings) and 37 s (3×3×3 k-mesh, spin-polarised) on 4 vCPUs (Intel Xeon).", "r²SCAN+rVV10 single point, 4 runs (16 atoms): from 11 s (128 k-points) to 32 s (6×6×6 k-mesh) on 16 vCPUs (Intel Xeon), summing to 69 s.", "r²SCAN+rVV10 relaxation (16 atoms, 50 k-points, 4 steps): 7 s on 16 vCPUs (AMD EPYC).", "r²SCAN+rVV10 single point with band energies, 4 runs (16 atoms, 5×5×5 k-mesh): from 14 s (bands at 30 k-points) to 26 s (bands at 40 k-points) on 16 vCPUs, summing to 76 s.", "r²SCAN+rVV10 single point with density of states (16 atoms, 50 k-points, 400-point k-mesh for the density of states): 23 s on 16 vCPUs (Intel Xeon).", "r²SCAN+rVV10+SOC single point with density of states (16 atoms, 50 k-points, 400-point k-mesh for the density of states): 2.5 min on 16 vCPUs (AMD EPYC).", "r²SCAN+rVV10+SOC single point with band energies (16 atoms, 50 k-points, bands at 11 k-points): 16 s on 16 vCPUs (AMD EPYC).", "Together these used 95 vCPU-minutes."]}}